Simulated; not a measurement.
{"film": "amorphous In–Ti oxide (In:Ti = 5:1)", "defect": "one added H", "series": "Added H atoms in amorphous In–Ti oxide (In:Ti = 5:1), from site to site", "method": "Plane-wave PAW DFT in our DFT code, at the one k-point (¼, ¼, ¼) and at the film's own fixed lattice. r²SCAN found the structures, with the middle of a smooth cutoff at 330 eV in the searches and then at 540 eV. HSE06, DD-PBE0 and HISS are single points at those structures, at 510 eV. DD-PBE0 has 1/ε∞ = 0.24 of exact exchange, by the film's calculated ε∞, and HISS is a double range-separated hybrid. An even number of electrons was relaxed without spin, and then tested for a lower magnetic state in r²SCAN, but in the hybrids' single points only at saddles with a narrow gap, and where Ti has about a fifth or more of r²SCAN's highest filled level. \"HSE06, relaxed\" is no single point, but has each structure converged again in HSE06. At each charge DFT relaxed starting structures about the site, and for a full shell that stayed there a learned potential proposed more. The lowest form at the site was taken, which needn't be the lowest in the cell. Where hops were searched, it then settled, step by step, into any lower minimum that it reaches with its electrons kept, either over less than 0.2 eV or, if that minimum is no hop away, by a way no higher than its lowest hop. Values are for the settled form unless they say otherwise. No search was made for single electrons on one or two Ti ions, which r²SCAN may not hold. H was searched throughout one sphere, of radius 3.5 Å about an O, so its forms lie at different places. At +1 it's a hydroxyl. At −1 it was searched as H⁻ on metal, and separately as a hydroxyl beside two electrons that metals trap within 4.2 Å of the H, and a level takes the lower of those in each method unless it says otherwise. That second search mostly began by drawing two metals together as the O between them made way, or by making room for a lone pair on any Sn, Sb or Ge. It had no learned potential, hops or settling, so how fast its form arises is unknown, and charge 0 wasn't started from it. A hop moves an O or H by over 1.5 Å to another site, or changes what an H is bonded to. It keeps any trapped electrons at every minimum and saddle on its way, and in r²SCAN has a barrier back of at least 0.15 eV. Its barrier is r²SCAN's highest saddle over the start, with no zero-point energy or correction for images. Where it has several, those within 0.1 eV of that one were tested too, and some lower ones, as where its prefactor is large. Its rate adds the waiting time over any of them that lengthens the wait by a quarter or more in some method. An untested one may still be the slowest. A rate is along that one way, and counts no time in any minimum but the start. A hop's end may fall further. A single hop may be undone, so these aren't the activation energies of diffusion. Climbing-image nudged elastic bands (NEBs) ran towards the likeliest neighbouring minima. A saddle was sought at each hump, and any that converged was relaxed down both sides, until saddles, or NEBs with no hump, joined the two ends, or a few rounds had run. The lowest hops found are given, with each sort of end in turn. Rates are from harmonic transition-state theory with quantum modes and no thermal expansion, times Skodje and Truhlar's tunnelling factor for a parabolic barrier. A prefactor is one saddle's rate divided by exp(−barrier/kT), so it includes the zero-point energy, which the barrier leaves out. Every method's rate has r²SCAN's prefactor, in which any other mode within 15 cm⁻¹ of zero counts as 15. The modes are the whole cell's, at the lower cutoff. Structures and charges are r²SCAN's. A metal counts as bonded to O and to H within 2.65 and 2.45 Å for In and 2.55 and 2.3 Å for Ti. A bond to O is broken or made if it passes that by 0.15 Å on both sides. Coordinates are in Å from the O, the vacant site, the H or the middle of two H.", "film's_making": "The film is modelled by 6 cubic and periodic cells of 155 atoms, with no surface and no hydrogen of their own. They're fully oxidised (In at +3, Ti at +4), so no cation dopes them, and they have no carriers. A learned potential cooled each from a melt, at 30 K/ps from 1,900 to 700 K, at no pressure. Its cations began mixed at random, and cells so small can't show whether they would separate. 1 more of this film's cells was dropped for beginning to crystallise. r²SCAN relaxed the cells to zero pressure, though a cube keeps a shear stress, mostly of 1 to 2 GPa, and aged them: it put a vacancy (neutral, and +2) or a proton at each O, or a hydride beside each metal atom, relaxed, undid that and relaxed again, and kept forms that were over 0.04 eV lower with no O–O or metal–metal bond. A wider search can still find lower ones. A sputtered or ALD film isn't made so, and its structure may differ.", "known_errors": "A random sample of defects was repeated, across some tens of amorphous oxides of In or Sn with various other cations. At the same structures, 55 r²SCAN barriers differed in VASP by 0.04 eV (root mean square; 5% of their mean). Against the RPA at the same structures, 227 barriers differed by 14% of their mean in r²SCAN, 8% in HSE06, 7% in DD-PBE0 and 18% in HISS (root mean squares). On average r²SCAN's were 7% lower, and HISS's 7% higher. The following tests are of the same methods in amorphous In–Ga–Zn oxides, and not in this film. At 34 sites r²SCAN's search was repeated with twice the effort and another seed. Of their 50 lowest barriers, 37 stayed within 0.05 eV. The rest moved by a median of 24%, and three several-fold, mostly as the defect began in another form. At the full cutoff and with opposite finite differences, 12 hops' r²SCAN prefactors moved by 0.08 of a decade (root mean square; 20%), but the harmonic approximation itself wasn't tested. Converged again in cells eight times as large, in r²SCAN at the lower cutoff, 61 barriers moved by 0.10 eV (root mean square; 12% of their mean), and most where the defect rearranges the film widely. Nine more had saddles whose filled level lay over r²SCAN's conduction edge or within 0.3 eV of it, and at least four of those ionised. Even with their electrons kept at the defect, the nine fell by 25% on average (17% in HSE06 at those structures), and two by over 75%. ", "lab_check": "Nothing that this method gives for defects in this film has been checked against measurements. Against six measured amorphous oxides with Sn or Mg, HSE06's gaps were on average 31% too narrow, and HISS's and DD-PBE0's 12 and 15% off (root mean squares). What follows is of the same method in oxides of In, Ga and Zn alone. We found no measurement of single hops in a film, or of H⁻'s, so only H⁺'s long-range diffusion was tested. For H⁺ in crystalline In₂O₃, HSE06's diffusivity at 450 °C was 6 times the measured one, within our bar of 30 times, but its activation energy was 44% (0.21 eV) too high, which misses our bar of 25%. In amorphous InGaZnO₄, HSE06's diffusivity (a geometric mean of eight cells) was off from four measured ones by a factor of 12 (from the logarithms' root mean square), within the bar of 30, being about 12 times too low at 100 °C and 19 times too high at 400. Its activation energy was 54% (0.44 eV) over the slope through those four, which misses the bar of 25%, and the other methods' were 46 to 68% over. The search was widened after the first comparison, in which HSE06 had a factor of 14 and 61%. The four are from one study, by way of a later paper's figure, of films rich in H whose ratio we took to be 1:1:1, and don't lie on one line: deuterium's slope up to 200 °C is 0.89 eV, and H's from 300 °C is 1.29. In crystalline ZnO, where we set no bar as measured slopes disagree, HSE06's diffusivity at 300 °C was about 85 times two measured ones, which traps may lower. Models of films' anneals and transistors' drift that were built on like calculations have missed their tests against measurements.", "cell": {"atoms": "In50 Ti10 O95", "side_Å": 12.73, "film's_density_g/cm³": 6.37}, "site": "cell 2, site 94, an O that was chosen at random, apart from its cell's others", "charges": [{"charge": "+1", "start": {"hydrogen_is": "a hydroxyl", "hydrogen": [{"nearest_O_Å": 0.972, "next_O_Å": 1.97, "between_those_O_Å": 2.72, "nearest_O's_metals": "In at 2.23 Å (5 O), In at 2.29 Å (6 O), In at 2.39 Å (6 O)", "Bader_charge_e": 0.59}]}, "search": "17 relaxations at neighbouring places, 21 NEBs and 26 saddles", "hops": [{"hop": "the proton moves to another O", "saddles_on_the_way": 1, "H_moves_Å": [1.44], "film's_change": {"furthest_move": "Ti by 0.36 Å"}, "saddle": {"its_unstable_mode_moves_most": "H", "hydrogen": [{"nearest_O_Å": 1.145, "next_O_Å": 1.37, "between_those_O_Å": 2.51, "nearest_O's_metals": "Ti at 2.07 Å (6 O), In at 2.17 Å (7 O), In at 2.38 Å (6 O)", "Bader_charge_e": 0.61}], "atoms_within_3.5_Å_of_the_moving_H_xyz": "H 0.00 0.00 0.00; O -0.94 -0.45 -0.46; O 1.12 0.55 0.56; Ti -0.51 -2.37 0.19; O 0.39 1.09 -2.33; In 0.03 2.07 1.71; In -1.48 1.56 -1.61; O 1.16 -2.25 0.95; In 1.88 1.79 -1.16; O -1.50 -1.81 1.64; In 1.31 -0.83 2.54; O 0.57 -2.61 -1.51; O -1.61 2.62 0.45; In -3.01 -0.81 0.12; O 0.17 0.72 3.26; O 0.93 3.29 -0.08", "imaginary_wavenumber_cm⁻¹": 664}, "end": {"hydrogen_is": "a hydroxyl", "hydrogen": [{"nearest_O_Å": 0.985, "next_O_Å": 2.03, "between_those_O_Å": 3.01, "nearest_O's_metals": "Ti at 2.15 Å (6 O), In at 2.18 Å (7 O), In at 2.43 Å (6 O)", "Bader_charge_e": 0.59}]}, "end_over_the_start_eV": {"r²SCAN": 0.59, "HSE06": 0.6, "DD-PBE0": 0.6, "HISS": 0.63, "HSE06, relaxed": 0.59}, "barrier_eV": {"r²SCAN": 0.76, "HSE06": 0.83, "DD-PBE0": 0.83, "HISS": 0.94, "HSE06, relaxed": 0.82}, "barrier's_range_across_methods": {"eV": 0.18, "percent_of_their_mean": 21}, "zero-point_change_eV": -0.14, "rates": {"100 °C": {"prefactor_THz": 680.0, "log10_of_the_rate_per_second": {"r²SCAN": 4.5, "HSE06": 3.6, "DD-PBE0": 3.6, "HISS": 2.1, "HSE06, relaxed": 3.7}, "range_in_decades": 2.4, "H's_rate_over_D's": 3.2}, "250 °C": {"prefactor_THz": 210.0, "log10_of_the_rate_per_second": {"r²SCAN": 7.0, "HSE06": 6.3, "DD-PBE0": 6.3, "HISS": 5.3, "HSE06, relaxed": 6.4}, "range_in_decades": 1.7, "H's_rate_over_D's": 2.4}, "400 °C": {"prefactor_THz": 110.0, "log10_of_the_rate_per_second": {"r²SCAN": 8.3, "HSE06": 7.8, "DD-PBE0": 7.8, "HISS": 7.0, "HSE06, relaxed": 7.9}, "range_in_decades": 1.3, "H's_rate_over_D's": 2.0}}}, {"hop": "the proton moves to another O", "saddles_on_the_way": 3, "at_the_highest": "a rearrangement on the way", "H_moves_Å": [3.46], "film's_change": {"furthest_move": "In by 1.00 Å", "move_over_0.5_Å": "1 In", "bonds_broken": "2 In–O", "bonds_made": "1 In–O"}, "saddle": {"its_unstable_mode_moves_most": "In", "hydrogen": [{"nearest_O_Å": 0.997, "next_O_Å": 1.76, "between_those_O_Å": 2.71, "nearest_O's_metals": "In at 2.14 Å (5 O), In at 2.20 Å (6 O), In at 2.52 Å (5 O)", "Bader_charge_e": 0.58}], "moving_O's_metals": "Ti at 1.88 Å (6 O), In at 2.13 Å (7 O), In at 2.29 Å (6 O)", "atoms_within_3.5_Å_of_the_moving_O_xyz": "O 0.00 0.00 0.00; Ti 0.53 -1.73 0.51; In -2.03 -0.46 0.45; In -0.41 1.86 -1.27; O -0.44 -1.50 2.04; O 1.47 1.35 -1.98; In 1.04 2.02 1.72; O -1.14 -2.64 -0.26; O -2.39 1.54 -0.66; O 1.62 -2.28 -1.12; O -0.57 2.92 0.79; O 2.24 -1.74 1.28; O 2.88 1.07 0.94; O -2.49 -1.07 -1.74; O -2.51 1.17 1.92", "imaginary_wavenumber_cm⁻¹": 40}, "end": {"hydrogen_is": "a hydroxyl", "hydrogen": [{"nearest_O_Å": 0.99, "next_O_Å": 1.68, "between_those_O_Å": 2.66, "nearest_O's_metals": "In at 2.11 Å (5 O), In at 2.14 Å (6 O)", "Bader_charge_e": 0.6}]}, "end_over_the_start_eV": {"r²SCAN": 0.65, "HSE06": 0.65, "DD-PBE0": 0.65, "HISS": 0.68, "HSE06, relaxed": 0.65}, "barrier_eV": {"r²SCAN": 0.83, "HSE06": 0.83, "DD-PBE0": 0.83, "HISS": 0.89, "HSE06, relaxed": 0.82}, "barrier's_range_across_methods": {"eV": 0.07, "percent_of_their_mean": 8}, "zero-point_change_eV": 0.01, "rates": {"100 °C": {"prefactor_THz": 1.4, "log10_of_the_rate_per_second": {"r²SCAN": 0.9, "HSE06": 1.0, "DD-PBE0": 0.9, "HISS": 0.1, "HSE06, relaxed": 1.1}, "range_in_decades": 0.9, "H's_rate_over_D's": 1.0}, "250 °C": {"prefactor_THz": 1.4, "log10_of_the_rate_per_second": {"r²SCAN": 4.2, "HSE06": 4.2, "DD-PBE0": 4.1, "HISS": 3.6, "HSE06, relaxed": 4.3}, "range_in_decades": 0.7, "H's_rate_over_D's": 1.0}, "400 °C": {"prefactor_THz": 1.4, "log10_of_the_rate_per_second": {"r²SCAN": 5.9, "HSE06": 6.0, "DD-PBE0": 5.9, "HISS": 5.5, "HSE06, relaxed": 6.0}, "range_in_decades": 0.5, "H's_rate_over_D's": 1.0}}}, {"hop": "the proton moves to another O", "saddles_on_the_way": 1, "H_moves_Å": [2.08], "film's_change": {"furthest_move": "O by 0.62 Å", "move_over_0.5_Å": "1 O", "bonds_broken": "2 In–O", "bonds_made": "1 In–O"}, "saddle": {"its_unstable_mode_moves_most": "H", "hydrogen": [{"nearest_O_Å": 1.211, "next_O_Å": 1.3, "between_those_O_Å": 2.41, "nearest_O's_metals": "In at 2.13 Å (5 O), In at 2.16 Å (6 O), In at 2.19 Å (6 O)", "Bader_charge_e": 0.6}], "atoms_within_3.5_Å_of_the_moving_H_xyz": "H 0.00 0.00 0.00; O -0.40 0.50 -1.03; O 0.65 0.15 1.11; In 1.18 1.74 -0.33; O -2.14 -0.93 0.51; In -2.41 1.06 -0.49; In -0.67 1.38 2.45; O 0.01 2.86 0.93; O 2.88 0.55 -0.78; O -0.45 -3.04 -0.48; In 2.85 -0.12 1.37; O 0.16 -2.56 1.94; Ti -1.58 -2.58 1.18; In -0.58 0.35 -3.21; Ti 1.36 -3.05 0.38", "imaginary_wavenumber_cm⁻¹": 1273}, "end": {"hydrogen_is": "a hydroxyl", "hydrogen": [{"nearest_O_Å": 0.975, "next_O_Å": 2.08, "between_those_O_Å": 2.7, "nearest_O's_metals": "In at 2.14 Å (5 O), In at 2.21 Å (6 O), In at 2.22 Å (6 O)", "Bader_charge_e": 0.61}]}, "end_over_the_start_eV": {"r²SCAN": 0.31, "HSE06": 0.32, "DD-PBE0": 0.32, "HISS": 0.35, "HSE06, relaxed": 0.31}, "barrier_eV": {"r²SCAN": 0.89, "HSE06": 0.95, "DD-PBE0": 0.95, "HISS": 1.11, "HSE06, relaxed": 0.94}, "barrier's_range_across_methods": {"eV": 0.22, "percent_of_their_mean": 22}, "zero-point_change_eV": -0.13, "rates": {"100 °C": {"prefactor_THz": 1800.0, "log10_of_the_rate_per_second": {"r²SCAN": 3.2, "HSE06": 2.4, "DD-PBE0": 2.4, "HISS": 0.3, "HSE06, relaxed": 2.5}, "range_in_decades": 2.9, "H's_rate_over_D's": 7.3}, "250 °C": {"prefactor_THz": 320.0, "log10_of_the_rate_per_second": {"r²SCAN": 5.9, "HSE06": 5.3, "DD-PBE0": 5.3, "HISS": 3.8, "HSE06, relaxed": 5.4}, "range_in_decades": 2.1, "H's_rate_over_D's": 3.5}, "400 °C": {"prefactor_THz": 140.0, "log10_of_the_rate_per_second": {"r²SCAN": 7.5, "HSE06": 7.0, "DD-PBE0": 7.0, "HISS": 5.9, "HSE06, relaxed": 7.1}, "range_in_decades": 1.6, "H's_rate_over_D's": 2.6}}}]}, {"charge": "−1", "start": {"hydrogen_is": "H on metal", "hydrogen": [{"nearest_O_Å": 2.513, "its_metals": "In at 1.90 Å (5 O), In at 2.00 Å (4 O)", "Bader_charge_e": -0.47}]}, "search": "22 relaxations at neighbouring places, 15 NEBs and 18 saddles", "ionising": "It can give electrons to the conduction band, as it becomes a hydroxyl. In r²SCAN the lowest such way found has its top 0.77 eV over the start. That is only an upper bound, and has no rate, since the band lies well over its true edge at this k-point.", "hops": [{"hop": "H moves among the metals", "saddles_on_the_way": 2, "at_the_highest": "a rearrangement on the way", "H_moves_Å": [2.56], "film's_change": {"furthest_move": "O by 1.75 Å", "move_over_0.5_Å": "5 O", "bonds_broken": "5 In–O", "bonds_made": "3 In–O and 1 Ti–O"}, "saddle": {"its_unstable_mode_moves_most": "O", "hydrogen": [{"nearest_O_Å": 2.194, "its_metals": "In at 1.88 Å (5 O), In at 1.88 Å (4 O)", "Bader_charge_e": -0.41}], "moving_O's_metals": "In at 2.12 Å (6 O), In at 2.12 Å (6 O), In at 2.12 Å (5 O)", "atoms_within_3.5_Å_of_the_moving_O_xyz": "O 0.00 0.00 0.00; In 1.61 1.21 -0.66; In 0.16 0.13 2.11; In -0.86 -1.65 -1.01; H -1.27 1.15 -1.37; O 0.04 -2.55 0.71; O 1.69 1.59 1.44; In -1.60 2.28 0.10; O 2.82 -0.49 -0.13; O -1.43 1.59 2.12; Ti 2.21 -2.14 0.45; O 0.27 3.07 -0.54; O -2.75 -0.86 -1.55; O -1.47 -1.09 2.73; O -0.21 -1.50 -3.04; O 2.14 -1.52 2.30", "imaginary_wavenumber_cm⁻¹": 58}, "end": {"hydrogen_is": "H on metal", "hydrogen": [{"nearest_O_Å": 2.427, "its_metals": "In at 1.84 Å (5 O), In at 2.12 Å (5 O)", "Bader_charge_e": -0.45}]}, "end_over_the_start_eV": {"r²SCAN": 0.13, "HSE06": 0.21, "DD-PBE0": 0.2, "HISS": 0.3, "HSE06, relaxed": 0.19}, "barrier_eV": {"r²SCAN": 0.34, "HSE06": 0.41, "DD-PBE0": 0.4, "HISS": 0.49, "HSE06, relaxed": 0.41}, "barrier's_range_across_methods": {"eV": 0.15, "percent_of_their_mean": 37}, "zero-point_change_eV": -0.02, "rates": {"100 °C": {"prefactor_THz": 7.5, "log10_of_the_rate_per_second": {"r²SCAN": 8.2, "HSE06": 7.4, "DD-PBE0": 7.5, "HISS": 6.2, "HSE06, relaxed": 7.4}, "range_in_decades": 2.0, "H's_rate_over_D's": 0.9}, "250 °C": {"prefactor_THz": 7.3, "log10_of_the_rate_per_second": {"r²SCAN": 9.5, "HSE06": 8.9, "DD-PBE0": 9.0, "HISS": 8.1, "HSE06, relaxed": 9.0}, "range_in_decades": 1.4, "H's_rate_over_D's": 0.9}, "400 °C": {"prefactor_THz": 7.2, "log10_of_the_rate_per_second": {"r²SCAN": 10.3, "HSE06": 9.8, "DD-PBE0": 9.9, "HISS": 9.2, "HSE06, relaxed": 9.8}, "range_in_decades": 1.1, "H's_rate_over_D's": 1.0}}}, {"hop": "H moves among the metals", "saddles_on_the_way": 2, "H_moves_Å": [2.57], "film's_change": {"furthest_move": "O by 1.68 Å", "move_over_0.5_Å": "5 O", "bonds_broken": "3 In–O", "bonds_made": "2 In–O"}, "saddle": {"its_unstable_mode_moves_most": "H", "hydrogen": [{"nearest_O_Å": 2.23, "its_metals": "In at 1.99 Å (5 O), In at 2.07 Å (6 O), In at 2.20 Å (5 O)", "Bader_charge_e": -0.49}], "atoms_within_3.5_Å_of_the_moving_H_xyz": "H 0.00 0.00 0.00; In -0.82 -1.63 0.81; In 1.31 1.01 1.25; In 0.93 -0.29 -1.97; O -0.65 0.36 2.10; O -0.35 -1.79 -1.32; O 1.81 1.20 -0.80; In -2.39 0.59 -1.05; O -0.92 0.97 -2.48; O -2.76 -0.90 0.35; O 2.54 -0.67 1.82; O 0.22 2.98 1.41; O -2.02 2.60 -0.37; In -1.67 2.24 2.10", "imaginary_wavenumber_cm⁻¹": 201}, "end": {"hydrogen_is": "H on metal", "hydrogen": [{"nearest_O_Å": 2.425, "its_metals": "In at 1.85 Å (5 O), In at 2.11 Å (6 O), In at 2.29 Å (5 O)", "Bader_charge_e": -0.47}]}, "end_over_the_start_eV": {"r²SCAN": 0.19, "HSE06": 0.34, "DD-PBE0": 0.32, "HISS": 0.51, "HSE06, relaxed": 0.32}, "barrier_eV": {"r²SCAN": 0.41, "HSE06": 0.49, "DD-PBE0": 0.48, "HISS": 0.63, "HSE06, relaxed": 0.48}, "barrier's_range_across_methods": {"eV": 0.23, "percent_of_their_mean": 46}, "zero-point_change_eV": -0.06, "rates": {"100 °C": {"prefactor_THz": 67.0, "log10_of_the_rate_per_second": {"r²SCAN": 8.3, "HSE06": 7.3, "DD-PBE0": 7.4, "HISS": 5.3, "HSE06, relaxed": 7.4}, "range_in_decades": 3.1, "H's_rate_over_D's": 1.2}, "250 °C": {"prefactor_THz": 54.0, "log10_of_the_rate_per_second": {"r²SCAN": 9.8, "HSE06": 9.0, "DD-PBE0": 9.2, "HISS": 7.6, "HSE06, relaxed": 9.1}, "range_in_decades": 2.2, "H's_rate_over_D's": 1.2}, "400 °C": {"prefactor_THz": 49.0, "log10_of_the_rate_per_second": {"r²SCAN": 10.6, "HSE06": 10.1, "DD-PBE0": 10.1, "HISS": 8.9, "HSE06, relaxed": 10.1}, "range_in_decades": 1.7, "H's_rate_over_D's": 1.2}}}]}], "note_on_the_runs": "A run of rough relaxations has up to four, with the time of all and the steps of the longest.", "run_times": ["rough r²SCAN relaxations of a search, in our DFT code, 11 runs (156 atoms): 71 to 1,565 s each on 4 vCPUs (AMD EPYC, Intel Xeon).", "rough r²SCAN bands, with their saddles and descents, in our DFT code, 36 runs (156 atoms): 357 to 4,995 s each on 4 vCPUs (AMD EPYC, Intel Xeon).", "r²SCAN saddle search and single point, in our DFT code, 6 runs (156 atoms): 333 to 756 s each on 8 vCPUs (AMD EPYC, Intel Xeon).", "single points in HSE06, DD-PBE0, HISS, with the search for lower states, in our DFT code, 10 runs (156 atoms): 660 to 2,427 s each on 16 vCPUs (AMD EPYC, Intel Xeon).", "HSE06 saddle search and single point, in our DFT code, 5 runs (156 atoms): 751 to 1,289 s each on 16 vCPUs (AMD EPYC, Intel Xeon).", "r²SCAN relaxation and single point, in our DFT code, 5 runs (156 atoms): 210 to 949 s each on 8 vCPUs (AMD EPYC, Intel Xeon).", "HSE06 relaxation and single point, in our DFT code, 5 runs (156 atoms): 377 to 599 s each on 16 vCPUs (AMD EPYC, Intel Xeon).", "the whole cell's rough r²SCAN force constants, by finite differences, in our DFT code, 8 runs (156 atoms): 163 to 208 s each on one H100.", "single points in r²SCAN, HSE06, DD-PBE0, HISS, with the search for lower states, in our DFT code, 2 runs (156 atoms): 48 to 56 s each on one H100."]}